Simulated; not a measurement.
{"formula": "Ta3W", "space_group": "Cm", "property": "relaxed structure and formation energy", "method": {"name": "r²SCAN", "program": "dft", "known_error": "On alloys and other crystals with few anions or none in our tests, it missed measured formation enthalpies by 0.05 eV per atom and volumes by 1.5% on average. Its competing phases and elements may have used one too. Put on one zero, their energies agreed within 0.13 meV per atom in nine of ten, but about one magnetic run in fifty ended in another state."}, "notes": ["A learned potential took the relaxation's first steps, and DFT finished it. No distortion of lower symmetry was looked for, except any that an order of spins or orbitals brings, so the crystal may be unstable against one.", "The values with spin–orbit coupling rest on a further run, with no atom moved. All the others leave it out.", "The hull is built from a list of measured and predicted phases of these elements, in the same method. Most of those were relaxed by a learned potential and then loosely by DFT, which in a few left the potential's cell as it was.", "In our tests the cohesive energies of 22 transition metals missed by 0.4 eV per atom on average, and a compound carries its elements' errors in proportion.", "The states at the Fermi level are averaged over about 0.1 eV.", "A label such as Ta1 counts that element's sites, in the structure's order.", "The formation energy is relative to bcc Ta and bcc W."], "values": {"formation_energy_eV_per_atom": -0.034, "energy_above_hull_meV_per_atom": 30, "cohesive_energy_eV_per_atom": 7.99, "band_gap_eV": 0.0, "states_at_fermi_level_per_eV_per_atom": 0.99, "unenhanced_sommerfeld_coefficient_mJ_per_K2_per_mol_of_atoms": 2.33, "density_g_per_cm3": 17.33, "volume_Å3_per_atom": 17.41, "magnetic_order": "none", "formation_energy_with_spin_orbit_eV_per_atom": -0.032, "band_gap_with_spin_orbit_eV": 0.0, "states_at_fermi_level_with_spin_orbit_per_eV_per_atom": 1.02, "dimensions_of_bonding": 3, "is_polar": true, "nearest_neighbours_Å": {"Ta–W": 2.79, "W–W": 2.79}, "neighbours": {"Ta1, Ta2 and Ta7": "3 W at 2.80 to 2.86 Å and 11 Ta (5 at 2.83 to 2.88 and 6 at 3.23 to 3.30 Å)", "Ta3 and Ta6": "3 W (1 at 2.80 to 2.82 and 2 at 3.23 to 3.30 Å) and 11 Ta (7 at 2.82 to 2.88 and 4 at 3.23 to 3.30 Å)", "Ta4 and Ta8": "5 W (3 at 2.79 to 2.83 and 2 at 3.24 to 3.29 Å) and 9 Ta (5 at 2.80 to 2.85 and 4 at 3.23 to 3.30 Å)", "Ta5": "5 W (1 at 2.79, 2 at 3.24 and 2 at 3.30 Å) and 9 Ta (7 at 2.80 to 2.85 and 2 at 3.23 to 3.30 Å)", "W1": "1 W at 2.82 Å and 13 Ta (7 at 2.83 to 2.86 and 6 at 3.23 to 3.30 Å)", "W2": "11 Ta (5 at 2.79 to 2.82 and 6 at 3.24 to 3.29 Å) and 3 W (1 at 2.79, 1 at 2.81 and 1 at 2.82 Å)", "W3 and W4": "11 Ta (7 at 2.79 to 2.84 and 4 at 3.24 to 3.30 Å) and 3 W (1 at 2.79 to 2.81 and 2 at 3.24 to 3.29 Å)"}, "lowest_mixture_of_other_formulas": [{"formula": "Ta4W", "space_group": "I4/m", "share_of_atoms": 0.625, "formation_energy_eV_per_atom": -0.052, "structure_is_from": "Alexandria"}, {"formula": "Ta2W", "space_group": "I4/mmm", "share_of_atoms": 0.375, "formation_energy_eV_per_atom": -0.079, "structure_is_from": "Alexandria"}], "energy_above_that_mixture_meV_per_atom": 28}, "structure": {"cell": {"a": 9.255, "b": 9.223, "c": 6.526, "beta": 90.08}, "sites": [["Ta", "2a", 0, 0, 0], ["Ta", "2a", 0.0004, 0, 0.4955], ["Ta", "2a", 0.2547, 0, 0.75], ["Ta", "2a", 0.5046, 0, 0.495], ["Ta", "4b", 0.0021, 0.253, 0.2446], ["Ta", "4b", 0.0021, 0.2533, 0.7502], ["Ta", "4b", 0.2524, 0.2527, 0.495], ["Ta", "4b", 0.2522, 0.2526, 0.9997], ["W", "2a", 0.2537, 0, 0.2456], ["W", "2a", 0.5038, 0, 0.9991], ["W", "2a", 0.7506, 0, 0.2452], ["W", "2a", 0.7509, 0, 0.7489]], "relaxed_in": "r²SCAN", "before_relaxation": {"source": "a calculated one from the Alexandria database", "space_group": "Cm", "cell": {"a": 9.295, "b": 9.256, "c": 6.548, "beta": 90.08}, "sites": [["Ta", "2a", 0, 0, 0], ["Ta", "2a", 0.0005, 0, 0.4961], ["Ta", "2a", 0.2539, 0, 0.75], ["Ta", "2a", 0.504, 0, 0.4957], ["Ta", "4b", 0.0018, 0.2527, 0.2453], ["Ta", "4b", 0.0019, 0.2529, 0.7502], ["Ta", "4b", 0.2521, 0.2523, 0.4957], ["Ta", "4b", 0.2519, 0.2524, 0.9999], ["W", "2a", 0.2531, 0, 0.2463], ["W", "2a", 0.5034, 0, 0.9993], ["W", "2a", 0.7505, 0, 0.2458], ["W", "2a", 0.7508, 0, 0.749]]}}, "notes_on_the_results": {"notes": ["The crystal lies 30 meV per atom above another structure of this formula, one from Alexandria in space group Immm. That structure has a formation energy of −0.064 eV per atom and 17.4 Å³ per atom, and is listed with 4 atoms in its primitive cell. On its own mesh of k-points, that structure's gap is zero in r²SCAN.", "No lower state came from starting with parallel or opposed spins."]}, "run_times": {"relaxation_and_ground_state": ["The learned potential PET-MAD, first guess at the structure, which DFT may not use (16 atoms): 11 s on 4 vCPUs (Intel Xeon).", "r²SCAN single point, 2 runs (16 atoms): 27 s (128 k-points, light settings) and 30 s (32 k-points, spin-polarised) on 4 vCPUs (AMD EPYC).", "r²SCAN single point, 22 runs (16 atoms): from 21 s to 35 s (both of those: 128 k-points, spin-polarised, light settings) on 16 vCPUs (AMD EPYC), summing to 9.4 min.", "r²SCAN relaxation, 2 runs (16 atoms, 5 steps): 33 s (128 k-points) and 52 s (320 k-points) on 16 vCPUs (AMD EPYC).", "r²SCAN single point with band energies (16 atoms, 144 k-points, bands at 216 k-points): 66 s on 16 vCPUs (AMD EPYC).", "r²SCAN single point with density of states (16 atoms, 80 k-points, 640-point k-mesh for the density of states): 38 s on 16 vCPUs (AMD EPYC).", "r²SCAN+SOC single point with density of states (16 atoms, 80 k-points, 640-point k-mesh for the density of states): 2.4 min on 16 vCPUs (AMD EPYC).", "Together these used 4.1 vCPU-hours."]}}